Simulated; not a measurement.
{"material": "MnAlGe on ZnO(000-1)", "family": "contacts to zinc oxide and gallium oxide", "design": {"semiconductor": "ZnO", "face": "(000-1)", "contact": "MnAlGe"}, "method": "Our DFT code. The contact is strained by up to 7% to fit the semiconductor's face, in up to eight orientations. For each, the learned potential PET-MAD searches where the two crystals end and how their outer atoms lie. Cells are ranked by its interface energy plus its energy for straining 1 nm of the contact. The lowest four, of those within 0.4 J/m² of the lowest, are relaxed in r²SCAN with PAW at 480 eV. Each alternates semiconductor and contact, with no vacuum and two interfaces, which are searched separately. Unless the face is polar, its barrier is the mean of the two. The electrostatic potential in the semiconductor's middle places the bulk's HSE06 band edges against r²SCAN's Fermi level, and the result is the mean over the cells. A cell's k-mesh is shifted to leave out the zone's centre and its other high-symmetry points, so that r²SCAN's narrow gap holds the Fermi level back less. VASP supplied the edges' small steps from the k-mesh to the true extrema, and the valence edge's rise by spin–orbit coupling.", "check_against_measurements": {"summary": "This method failed its comparison with measurements on such contacts. Against published electron barriers of 28 contacts on ZnO and β-Ga₂O₃, it was 0.57 eV off (root mean square), and 0.28 eV too low on average. The difference between two contacts was 0.75 eV off, which is worse than the 0.25 eV of predicting none, as it makes barriers vary with the metal far more than measured ones do. Compounds and interface energies are unchecked. That comparison came before the search was made to favour stoichiometric faces, and a rerun of most of its cases was still worse than predicting none. The calculated gaps of ZnO and β-Ga₂O₃ are only 2.50 and 4.19 eV, against a measured 3.35 (as quoted in Allen's thesis, University of Canterbury, 2008) and 4.88 (as quoted by Mock et al., Physical Review B 96, 245205, 2017), so hole barriers are probably too low. So these values are this method's, and aren't known to be a real contact's.", "properties": {}}, "no_result": "1 of its 1 cells gave no result, as their electrons didn't reach self-consistency, their distances or energies were impossible, or their runs were lost.", "run_times": ["structure search with the learned potential PET-MAD (143 atoms): 839 s on 16 vCPUs (AMD EPYC)."]}